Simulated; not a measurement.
{"formula": "VMn2Co", "space_group": "P4/mmm", "property": "orbital make-up of the electronic states", "method": {"name": "r²SCAN, with Löwdin's projections of the states", "program": "our DFT code", "known_error": "In our tests on 61 crystals, our DFT code and VASP agreed within 0.05 eV on a centre and 1 point on a share nine times in ten, but another choice of orbitals often changes a share by 10 to 60% of itself, and typically moves a centre by 0.1 eV, or by 0.3 for an early metal's d and 0.7 for a metal's p."}, "notes": ["Our DFT code projects the states on free atoms' orbitals, made orthogonal by Löwdin's method, and our own script averages over energy, so counts and shares are approximate.", "A shell's centre is the mean energy of the middle 80% of its filled states, over all its element's atoms, and its marks are the means around their 10% and 90% points. Its count includes its share of the bonds, so a formally empty shell has one too.", "Energies are from the Fermi level, and states are counted down to −12 eV, or −17 for V 3d. A shell may have gaps between its marks, so its centre is a mean and needn't be a level. Weight in a distant band can pull a mark far out, and the centre too.", "Densities of states are of both spins, and are converged to about 5%, except beside narrow peaks and in dips. Those at the Fermi level are averaged over about 0.1 eV, so beside a steep edge they take in its tail.", "The rest of the states lies in shells that aren't named, such as most elements' outer s, or in no orbital, as between the atoms. Most metals' empty p shells aren't projected on, so their neighbours' counts and shares take in part of that weight.", "The remaining notes are on the crystal's structure and ground state.", "r²SCAN puts the magnetic metals Cr, Fe and Co too low in energy beside many of their compounds, so one that has been made can seem unstable, most of all where that element is among its competing phases.", "r²SCAN can give a metal moments that are too large, or that the real one lacks, and can choose the wrong order."], "structure": {"cell": {"a": 2.94, "c": 5.779}, "sites": [["V", "1a", 0, 0, 0], ["Mn", "2h", 0.5, 0.5, 0.2606], ["Co", "1b", 0, 0, 0.5]], "relaxed_in": "r²SCAN", "starting_structure": "a calculated one from the Alexandria database"}, "values": {"filled_shells": {"V 3d": {"electrons_per_atom": 3.9, "centre_eV": -1.74, "lower_mark_eV": -3.5, "upper_mark_eV": -0.4}, "Mn 3d": {"electrons_per_atom": 5.8, "centre_eV": -2.05, "lower_mark_eV": -3.8, "upper_mark_eV": -0.6}, "Co 3d": {"electrons_per_atom": 7.8, "centre_eV": -1.89, "lower_mark_eV": -3.8, "upper_mark_eV": -0.6}}, "states_at_the_fermi_level_per_eV_per_atom": 0.53, "mean_states_per_eV_per_atom_in_ranges_from_the_fermi_level": {"−1.5 to 0 eV": 1.69, "−0.3 to 0 eV": 0.65, "0 to 0.3 eV": 0.5, "0 to 1.5 eV": 0.36}, "shares_at_the_fermi_level_percent": {"V 3d": 35, "Co 3d": 24, "Mn 3d": 20, "the rest": 21}, "states_at_the_fermi_level_per_eV_per_atom_of_its_element": {"V 3d": 0.75, "Mn 3d": 0.21, "Co 3d": 0.52}}, "ground_state": {"method": "r²SCAN", "program": "our DFT code", "energy_above_hull_meV_per_atom": 53, "magnetic_order": "ferrimagnetic"}, "notes_on_the_results": {"notes": ["Within 1.5 eV of the Fermi level the density of states, per eV and atom and averaged over about 0.1 eV, is highest (2.72) at −0.65 eV. It stays above half of that from −2.58 to −0.38 eV, which reaches beyond those 1.5 eV. Within 1.5 eV of the Fermi level it is lowest (0.20) at +0.60 eV.", "The remaining notes are on the crystal's structure and ground state.", "Another structure of this formula, one built by analogy with a form of CrMn₂Co, in space group Fm-3m, lies 24 meV per atom below the crystal."]}, "run_times": {"this_property": ["Our DFT code, r²SCAN single point with density of states (4 atoms, 864 k-points, 5,808-point k-mesh for the density of states, spin-polarised): 1.8 min on 4 vCPUs (Intel Xeon)."]}}